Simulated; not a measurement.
{"formula": "Ba3Zn6Si4TeO20", "space_group": "C2/m", "property": "infrared spectrum", "method": {"name": "r²SCAN, from the harmonic vibrations at Γ and the Born charges", "program": "dft", "known_error": "In our tests of r²SCAN on 200 measured infrared and Raman lines of 41 crystals, half of the frequencies were within 1.6% and nine in ten within 7%, soft ones worst, but no intensity was compared with a measurement."}, "notes": ["By symmetry, the optical modes are 25Ag + 23Bg, seen in Raman spectra alone; and 23Au + 28Bu, seen in infrared spectra alone.", "Only a few kinds of bond are examined in naming a mode's motion, so it may also stretch others.", "The lines are at their harmonic, transverse frequencies. Stability away from Γ wasn't calculated. Intensities are areas, averaged over directions and for a mole of the formula as it's written. A relative one has the largest as 100, and is null where symmetry forbids the line. Brackets give the direction of the field that is absorbed. Only the main shares of the kinetic energy are given.", "The values leave out spin–orbit coupling.", "The remaining notes are on the crystal's structure and ground state.", "The gap in r²SCAN is typically 20 to 30% too narrow, by our tests."], "caution": "Some of these results are doubtful; see the notes after them.", "structure": {"cell": {"a": 15.968, "b": 11.499, "c": 5.139, "beta": 107.24}, "sites": [["Ba", "2a", 0, 0, 0], ["Ba", "4i", 0.2873, 0, 0.2514], ["Zn", "4h", 0, 0.3444, 0.5], ["Zn", "8j", 0.1435, 0.2798, 0.1717], ["Si", "8j", 0.1498, 0.131, 0.6575], ["Te", "2b", 0, 0.5, 0], ["O", "4i", 0.1101, 0, 0.5346], ["O", "4i", 0.4298, 0, 0.633], ["O", "8j", 0.0707, 0.3818, 0.8931], ["O", "8j", 0.09, 0.2258, 0.4488], ["O", "8j", 0.141, 0.1362, 0.9639], ["O", "8j", 0.2493, 0.3657, 0.3406]], "relaxed_in": "r²SCAN", "starting_structure": "a calculated one from the Materials Project"}, "values": {"infrared_active_lines": 51, "strongest_line_cm-1": 1005, "its_intensity_km_per_mol": 2726, "total_intensity_km_per_mol": 20711, "highest_polar_longitudinal_frequency_cm-1": 1060, "lines": [{"frequency_cm-1": 45, "symmetry": "Au (∥ b)", "relative_intensity": 0, "raman_active": false, "kinetic_energy": "Ba 77%"}, {"frequency_cm-1": 56, "symmetry": "Bg", "relative_intensity": null, "raman_active": true, "kinetic_energy": "Ba 63%, Zn 20%"}, {"frequency_cm-1": 71, "symmetry": "Bu (⊥ b)", "relative_intensity": 0, "raman_active": false, "kinetic_energy": "Ba 86%"}, {"frequency_cm-1": 74, "symmetry": "Au (∥ b)", "relative_intensity": 6, "raman_active": false, "kinetic_energy": "Ba 59%, O 23%"}, {"frequency_cm-1": 74, "symmetry": "Ag", "relative_intensity": null, "raman_active": true, "kinetic_energy": "Ba 92%"}, {"frequency_cm-1": 76, "symmetry": "Bg", "relative_intensity": null, "raman_active": true, "kinetic_energy": "Zn 46%, O 45%"}, {"frequency_cm-1": 86, "symmetry": "Bu (⊥ b)", "relative_intensity": 7, "raman_active": false, "kinetic_energy": "Ba 71%"}, {"frequency_cm-1": 93, "symmetry": "Bu (⊥ b)", "relative_intensity": 0, "raman_active": false, "kinetic_energy": "Ba 60%, Zn 21%"}, {"frequency_cm-1": 96, "symmetry": "Au (∥ b)", "relative_intensity": 2, "raman_active": false, "kinetic_energy": "O 50%, Zn 29%"}, {"frequency_cm-1": 102, "symmetry": "Ag", "relative_intensity": null, "raman_active": true, "kinetic_energy": "Zn 51%, O 22%, Ba 19%"}, {"frequency_cm-1": 104, "symmetry": "Bu (⊥ b)", "relative_intensity": 0, "raman_active": false, "kinetic_energy": "O 32%, Zn 27%, Te 24%"}, {"frequency_cm-1": 105, "symmetry": "Au (∥ b)", "relative_intensity": 4, "raman_active": false, "kinetic_energy": "Zn 48%, O 24%, Ba 17%"}, {"frequency_cm-1": 112, "symmetry": "Ag", "relative_intensity": null, "raman_active": true, "kinetic_energy": "Ba 61%, O 20%"}, {"frequency_cm-1": 121, "symmetry": "Bg", "relative_intensity": null, "raman_active": true, "kinetic_energy": "O 51%, Zn 22%, Ba 17%"}, {"frequency_cm-1": 122, "symmetry": "Bu (⊥ b)", "relative_intensity": 12, "raman_active": false, "kinetic_energy": "Ba 43%, O 30%, Zn 19%"}, {"frequency_cm-1": 124, "symmetry": "Ag", "relative_intensity": null, "raman_active": true, "kinetic_energy": "Zn 48%, O 36%"}, {"frequency_cm-1": 126, "symmetry": "Bg", "relative_intensity": null, "raman_active": true, "kinetic_energy": "O 64%, Zn 30%"}, {"frequency_cm-1": 130, "symmetry": "Ag", "relative_intensity": null, "raman_active": true, "kinetic_energy": "Zn 77%, O 22%"}, {"frequency_cm-1": 130, "symmetry": "Au (∥ b)", "relative_intensity": 0, "raman_active": false, "kinetic_energy": "Zn 56%, O 30%"}, {"frequency_cm-1": 137, "symmetry": "Bg", "relative_intensity": null, "raman_active": true, "kinetic_energy": "Zn 65%, O 24%"}, {"frequency_cm-1": 138, "symmetry": "Bu (⊥ b)", "relative_intensity": 5, "raman_active": false, "kinetic_energy": "Zn 47%, Ba 19%, Te 18%"}, {"frequency_cm-1": 150, "symmetry": "Au (∥ b)", "relative_intensity": 4, "raman_active": false, "kinetic_energy": "Zn 68%, O 26%"}, {"frequency_cm-1": 153, "symmetry": "Bg", "relative_intensity": null, "raman_active": true, "kinetic_energy": "O 69%, Zn 21%"}, {"frequency_cm-1": 155, "symmetry": "Bu (⊥ b)", "relative_intensity": 4, "raman_active": false, "kinetic_energy": "O 36%, Ba 33%, Zn 27%"}, {"frequency_cm-1": 160, "symmetry": "Bg", "relative_intensity": null, "raman_active": true, "kinetic_energy": "Zn 73%, O 21%"}, {"frequency_cm-1": 163, "symmetry": "Ag", "relative_intensity": null, "raman_active": true, "kinetic_energy": "O 56%, Zn 38%"}, {"frequency_cm-1": 169, "symmetry": "Bg", "relative_intensity": null, "raman_active": true, "kinetic_energy": "Zn 54%, O 32%"}, {"frequency_cm-1": 174, "symmetry": "Bu (⊥ b)", "relative_intensity": 30, "raman_active": false, "kinetic_energy": "Zn 47%, O 42%"}, {"frequency_cm-1": 179, "symmetry": "Au (∥ b)", "relative_intensity": 3, "raman_active": false, "kinetic_energy": "O 64%, Zn 21%"}, {"frequency_cm-1": 187, "symmetry": "Ag", "relative_intensity": null, "raman_active": true, "kinetic_energy": "Zn 64%, O 24%"}, {"frequency_cm-1": 188, "symmetry": "Bu (⊥ b)", "relative_intensity": 13, "raman_active": false, "kinetic_energy": "Zn 65%, O 26%"}, {"frequency_cm-1": 189, "symmetry": "Bu (⊥ b)", "relative_intensity": 3, "raman_active": false, "kinetic_energy": "O 49%, Zn 39%"}, {"frequency_cm-1": 202, "symmetry": "Ag", "relative_intensity": null, "raman_active": true, "kinetic_energy": "O 59%, Si 17%"}, {"frequency_cm-1": 205, "symmetry": "Au (∥ b)", "relative_intensity": 11, "raman_active": false, "kinetic_energy": "O 39%, Zn 38%, Te 19%"}, {"frequency_cm-1": 210, "symmetry": "Bg", "relative_intensity": null, "raman_active": true, "kinetic_energy": "O 52%, Zn 28%, Si 20%"}, {"frequency_cm-1": 228, "symmetry": "Bg", "relative_intensity": null, "raman_active": true, "kinetic_energy": "Zn 70%, O 27%"}, {"frequency_cm-1": 233, "symmetry": "Au (∥ b)", "relative_intensity": 4, "raman_active": false, "kinetic_energy": "O 49%, Zn 29%"}, {"frequency_cm-1": 239, "symmetry": "Bu (⊥ b)", "relative_intensity": 6, "raman_active": false, "kinetic_energy": "O 66%, Zn 21%"}, {"frequency_cm-1": 247, "symmetry": "Bu (⊥ b)", "relative_intensity": 5, "raman_active": false, "kinetic_energy": "Zn 39%, O 30%, Te 29%"}, {"frequency_cm-1": 263, "symmetry": "Ag", "relative_intensity": null, "raman_active": true, "kinetic_energy": "O 71%, Zn 25%"}, {"frequency_cm-1": 279, "symmetry": "Bg", "relative_intensity": null, "raman_active": true, "kinetic_energy": "O 83%"}, {"frequency_cm-1": 280, "symmetry": "Au (∥ b)", "relative_intensity": 3, "raman_active": false, "kinetic_energy": "O 83%"}, {"frequency_cm-1": 282, "symmetry": "Ag", "relative_intensity": null, "raman_active": true, "kinetic_energy": "O 78%, Zn 21%"}, {"frequency_cm-1": 282, "symmetry": "Bu (⊥ b)", "relative_intensity": 3, "raman_active": false, "kinetic_energy": "O 86%", "motion": "bends Si₂O₇ groups"}, {"frequency_cm-1": 289, "symmetry": "Bu (⊥ b)", "relative_intensity": 0, "raman_active": false, "kinetic_energy": "O 80%"}, {"frequency_cm-1": 297, "symmetry": "Ag", "relative_intensity": null, "raman_active": true, "kinetic_energy": "O 81%", "motion": "bends Si₂O₇ groups"}, {"frequency_cm-1": 300, "symmetry": "Bu (⊥ b)", "relative_intensity": 12, "raman_active": false, "kinetic_energy": "O 71%, Zn 19%", "motion": "bends Si₂O₇ groups"}, {"frequency_cm-1": 304, "symmetry": "Au (∥ b)", "relative_intensity": 10, "raman_active": false, "kinetic_energy": "O 70%, Zn 18%"}, {"frequency_cm-1": 308, "symmetry": "Ag", "relative_intensity": null, "raman_active": true, "kinetic_energy": "O 80%", "motion": "bends Si₂O₇ groups"}, {"frequency_cm-1": 309, "symmetry": "Bg", "relative_intensity": null, "raman_active": true, "kinetic_energy": "O 64%, Zn 24%"}, {"frequency_cm-1": 338, "symmetry": "Au (∥ b)", "relative_intensity": 0, "raman_active": false, "kinetic_energy": "O 70%, Si 17%", "motion": "bends Si₂O₇ groups"}, {"frequency_cm-1": 347, "symmetry": "Bg", "relative_intensity": null, "raman_active": true, "kinetic_energy": "O 83%", "motion": "bends Si₂O₇ groups"}, {"frequency_cm-1": 358, "symmetry": "Bu (⊥ b)", "relative_intensity": 2, "raman_active": false, "kinetic_energy": "O 70%", "motion": "bends Si₂O₇ groups"}, {"frequency_cm-1": 358, "symmetry": "Ag", "relative_intensity": null, "raman_active": true, "kinetic_energy": "O 78%", "motion": "bends Si₂O₇ groups"}, {"frequency_cm-1": 386, "symmetry": "Ag", "relative_intensity": null, "raman_active": true, "kinetic_energy": "O 98%"}, {"frequency_cm-1": 392, "symmetry": "Au (∥ b)", "relative_intensity": 22, "raman_active": false, "kinetic_energy": "O 75%, Te 19%"}, {"frequency_cm-1": 403, "symmetry": "Bu (⊥ b)", "relative_intensity": 16, "raman_active": false, "kinetic_energy": "O 61%, Te 24%"}, {"frequency_cm-1": 415, "symmetry": "Bu (⊥ b)", "relative_intensity": 9, "raman_active": false, "kinetic_energy": "O 79%, Si 18%", "motion": "bends Si₂O₇ groups"}, {"frequency_cm-1": 427, "symmetry": "Au (∥ b)", "relative_intensity": 8, "raman_active": false, "kinetic_energy": "O 73%, Si 17%", "motion": "bends Si₂O₇ groups"}, {"frequency_cm-1": 429, "symmetry": "Bg", "relative_intensity": null, "raman_active": true, "kinetic_energy": "O 69%, Si 20%", "motion": "bends Si₂O₇ groups"}, {"frequency_cm-1": 439, "symmetry": "Ag", "relative_intensity": null, "raman_active": true, "kinetic_energy": "O 82%", "motion": "bends Si₂O₇ groups"}, {"frequency_cm-1": 458, "symmetry": "Au (∥ b)", "relative_intensity": 34, "raman_active": false, "kinetic_energy": "O 66%, Si 34%", "motion": "bends Si₂O₇ groups"}, {"frequency_cm-1": 463, "symmetry": "Bu (⊥ b)", "relative_intensity": 20, "raman_active": false, "kinetic_energy": "O 91%", "motion": "bends Si₂O₇ groups"}, {"frequency_cm-1": 471, "symmetry": "Bg", "relative_intensity": null, "raman_active": true, "kinetic_energy": "O 65%, Si 29%", "motion": "bends Si₂O₇ groups"}, {"frequency_cm-1": 481, "symmetry": "Bg", "relative_intensity": null, "raman_active": true, "kinetic_energy": "O 80%, Si 19%", "motion": "bends Si₂O₇ groups"}, {"frequency_cm-1": 483, "symmetry": "Au (∥ b)", "relative_intensity": 13, "raman_active": false, "kinetic_energy": "O 70%, Si 24%", "motion": "bends Si₂O₇ groups"}, {"frequency_cm-1": 485, "symmetry": "Ag", "relative_intensity": null, "raman_active": true, "kinetic_energy": "O 91%", "motion": "bends Si₂O₇ groups"}, {"frequency_cm-1": 501, "symmetry": "Au (∥ b)", "relative_intensity": 0, "raman_active": false, "kinetic_energy": "O 84%", "motion": "stretches Zn–O"}, {"frequency_cm-1": 512, "symmetry": "Bg", "relative_intensity": null, "raman_active": true, "kinetic_energy": "O 91%", "motion": "stretches Zn–O"}, {"frequency_cm-1": 520, "symmetry": "Bu (⊥ b)", "relative_intensity": 49, "raman_active": false, "kinetic_energy": "O 85%", "motion": "stretches Zn–O"}, {"frequency_cm-1": 530, "symmetry": "Ag", "relative_intensity": null, "raman_active": true, "kinetic_energy": "O 91%", "motion": "stretches Zn–O"}, {"frequency_cm-1": 546, "symmetry": "Bg", "relative_intensity": null, "raman_active": true, "kinetic_energy": "O 79%, Si 16%", "motion": "bends Si₂O₇ groups"}, {"frequency_cm-1": 558, "symmetry": "Bu (⊥ b)", "relative_intensity": 3, "raman_active": false, "kinetic_energy": "O 73%, Si 24%", "motion": "bends Si₂O₇ groups"}, {"frequency_cm-1": 561, "symmetry": "Ag", "relative_intensity": null, "raman_active": true, "kinetic_energy": "O 79%, Si 19%", "motion": "bends Si₂O₇ groups"}, {"frequency_cm-1": 562, "symmetry": "Au (∥ b)", "relative_intensity": 0, "raman_active": false, "kinetic_energy": "O 87%", "motion": "bends Si₂O₇ groups"}, {"frequency_cm-1": 563, "symmetry": "Bu (⊥ b)", "relative_intensity": 25, "raman_active": false, "kinetic_energy": "O 75%, Si 24%", "motion": "bends Si₂O₇ groups"}, {"frequency_cm-1": 584, "symmetry": "Ag", "relative_intensity": null, "raman_active": true, "kinetic_energy": "O 80%, Si 16%", "motion": "bends Si₂O₇ groups"}, {"frequency_cm-1": 639, "symmetry": "Bg", "relative_intensity": null, "raman_active": true, "kinetic_energy": "O 98%", "motion": "stretches Zn–O and Te–O"}, {"frequency_cm-1": 644, "symmetry": "Au (∥ b)", "relative_intensity": 27, "raman_active": false, "kinetic_energy": "O 91%", "motion": "stretches Te–O"}, {"frequency_cm-1": 653, "symmetry": "Ag", "relative_intensity": null, "raman_active": true, "kinetic_energy": "O 98%", "motion": "stretches Te–O and Zn–O"}, {"frequency_cm-1": 657, "symmetry": "Bu (⊥ b)", "relative_intensity": 33, "raman_active": false, "kinetic_energy": "O 90%", "motion": "stretches Te–O and Zn–O"}, {"frequency_cm-1": 667, "symmetry": "Bu (⊥ b)", "relative_intensity": 23, "raman_active": false, "kinetic_energy": "O 53%, Si 46%", "motion": "stretches Si–O symmetrically"}, {"frequency_cm-1": 692, "symmetry": "Ag", "relative_intensity": null, "raman_active": true, "kinetic_energy": "O 60%, Si 40%", "motion": "stretches Si–O symmetrically"}, {"frequency_cm-1": 733, "symmetry": "Bu (⊥ b)", "relative_intensity": 21, "raman_active": false, "kinetic_energy": "O 91%", "motion": "stretches Te–O"}, {"frequency_cm-1": 736, "symmetry": "Ag", "relative_intensity": null, "raman_active": true, "kinetic_energy": "O 99%", "motion": "stretches Te–O"}, {"frequency_cm-1": 850, "symmetry": "Au (∥ b)", "relative_intensity": 65, "raman_active": false, "kinetic_energy": "O 81%, Si 19%", "motion": "stretches Si–O"}, {"frequency_cm-1": 857, "symmetry": "Bg", "relative_intensity": null, "raman_active": true, "kinetic_energy": "O 81%, Si 18%", "motion": "stretches Si–O"}, {"frequency_cm-1": 901, "symmetry": "Au (∥ b)", "relative_intensity": 11, "raman_active": false, "kinetic_energy": "O 90%", "motion": "stretches Si–O antisymmetrically"}, {"frequency_cm-1": 905, "symmetry": "Bu (⊥ b)", "relative_intensity": 18, "raman_active": false, "kinetic_energy": "O 79%, Si 21%", "motion": "stretches Si–O symmetrically"}, {"frequency_cm-1": 906, "symmetry": "Bg", "relative_intensity": null, "raman_active": true, "kinetic_energy": "O 86%", "motion": "stretches Si–O antisymmetrically"}, {"frequency_cm-1": 911, "symmetry": "Ag", "relative_intensity": null, "raman_active": true, "kinetic_energy": "O 73%, Si 27%", "motion": "stretches Si–O"}, {"frequency_cm-1": 930, "symmetry": "Bg", "relative_intensity": null, "raman_active": true, "kinetic_energy": "O 58%, Si 42%", "motion": "stretches Si–O antisymmetrically"}, {"frequency_cm-1": 935, "symmetry": "Au (∥ b)", "relative_intensity": 16, "raman_active": false, "kinetic_energy": "O 57%, Si 43%", "motion": "stretches Si–O antisymmetrically"}, {"frequency_cm-1": 938, "symmetry": "Bu (⊥ b)", "relative_intensity": 86, "raman_active": false, "kinetic_energy": "O 56%, Si 44%", "motion": "stretches Si–O antisymmetrically"}, {"frequency_cm-1": 949, "symmetry": "Ag", "relative_intensity": null, "raman_active": true, "kinetic_energy": "O 57%, Si 43%", "motion": "stretches Si–O antisymmetrically"}, {"frequency_cm-1": 971, "symmetry": "Bg", "relative_intensity": null, "raman_active": true, "kinetic_energy": "O 62%, Si 38%", "motion": "stretches Si–O antisymmetrically"}, {"frequency_cm-1": 992, "symmetry": "Ag", "relative_intensity": null, "raman_active": true, "kinetic_energy": "O 62%, Si 38%", "motion": "stretches Si–O antisymmetrically"}, {"frequency_cm-1": 1005, "symmetry": "Bu (⊥ b)", "relative_intensity": 100, "raman_active": false, "kinetic_energy": "O 63%, Si 37%", "motion": "stretches Si–O antisymmetrically"}, {"frequency_cm-1": 1010, "symmetry": "Au (∥ b)", "relative_intensity": 10, "raman_active": false, "kinetic_energy": "O 63%, Si 37%", "motion": "stretches Si–O antisymmetrically"}]}, "ground_state": {"method": "r²SCAN", "program": "dft", "energy_above_hull_meV_per_atom": 0, "magnetic_order": "none"}, "notes_on_the_results": {"notes": ["The second strongest line, at 938 cm⁻¹, is 86% as strong as the strongest, so a small error could make them change places.", "The Born charges, as means over directions and each element's atoms, are 2.77 for Ba, 2.15 for Zn, 3.12 for Si, 4.74 for Te and −1.92 for O. A line's dipole needn't follow from the mean Born charges, since their principal values run from 2.27 to 3.24 for Ba and from −2.90 to −1.23 for O."]}, "run_times": {"this_property": ["r²SCAN DFPT Γ-point phonons, permittivity and Born charges with their ground state (34 atoms, 24 k-points, further k-points of its own for the field's response): 2.0 min on 16 vCPUs (AMD EPYC)."]}}